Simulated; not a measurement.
{"formula": "Ba3CuAu3", "space_group": "Imm2", "property": "optical response and colour of a metal", "method": {"name": "r²SCAN", "program": "dft", "known_error": "In our tests on 21 metals, its reflectance near 633 nm missed the measured one by 4 percentage points in the median, but by 19 to 28 in copper, TiN and AuAl₂, and in an earlier test by 38 in VN."}, "notes": ["The spectrum is that of independent particles, without local fields or spin–orbit coupling. The free electrons' damping isn't calculated, but taken as 0.1 eV. The transitions between bands are smeared by 0.1 eV, and their lifetimes, which would smooth peaks and dips, are left out.", "A reflectance is a flat surface's at normal incidence, and the colour is that of its mirror reflection in daylight. They and ε are means over polarisations. The film is free-standing and has that mean ε, and the sunlight is AM1.5G. The sphere is far smaller than the wavelength, and a value for a range is a mean over photon energy.", "r²SCAN puts the filled d bands of Au too high, so any transitions from them begin too low, in a true metal by some tenths of an eV.", "The lowest plasmon is taken as the first energy at which ε₁ rises through zero with an ε₂ under 2, or under 5 if that zero is sharp. The strongest peak of energy loss can lie far higher."], "structure": {"cell": {"a": 4.474, "b": 4.67, "c": 20.736}, "sites": [["Ba", "2a", 0, 0, 0], ["Ba", "2a", 0, 0, 0.3608], ["Ba", "2b", 0, 0.5, 0.1807], ["Cu", "2b", 0, 0.5, 0.6135], ["Au", "2a", 0, 0, 0.5493], ["Au", "2a", 0, 0, 0.827], ["Au", "2b", 0, 0.5, 0.7378]], "relaxed_in": "r²SCAN", "starting_structure": "a calculated one from the Alexandria database"}, "values": {"unscreened_plasma_energy_of_free_electrons_eV": 3.17, "least_unscreened_plasma_energy_over_polarisations_eV": 2.84, "polarisation_of_plasmon_and_onset": "along b", "lowest_plasmon_eV": 7.25, "interband_onset_eV": null, "reflectance_percent": {"450 nm": 40, "550 nm": 49, "633 nm": 49, "650 nm": 50}, "permittivity_at_633_nm": {"ε1": -3.1, "ε2": 11}, "interband_ε2": {"0.5 eV": 35, "0.75 eV": 21, "1 eV": 18, "1.25 eV": 21, "1.5 eV": 20, "2 eV": 11, "3 eV": 5.4, "5 eV": 4.5}, "plasmonic_quality_−ε1/ε2_at_633_nm": 0.28, "colour_CIELAB": {"L*": 75, "a*": -5, "b*": 8, "C*": 10}, "sunlight_absorbed_by_an_opaque_piece_percent": 48, "daylight_through_a_10_nm_film_percent": 41, "width_of_hyperbolic_range_eV": 0.0, "absorption_of_a_small_sphere_in_water_um2_per_um3": {"400 to 700 nm": 31, "700 to 1350 nm": 8.2}, "mean_interband_ε2_from_800_to_2500_nm": 22}, "ground_state": {"method": "r²SCAN", "program": "dft", "energy_above_hull_meV_per_atom": 48, "magnetic_order": "none"}, "notes_on_the_results": {"notes": ["The free electrons' plasma energy is 3.17 eV (2.9 along a, 3.7 along b and 2.8 along c). The plasmon is given for light polarised along b, where the crystal conducts best. That polarisation's ε₁ first rises through zero at 1.00 eV, but with an ε₂ of 21 that is too damped to count as a plasmon. The lowest zero that is sharp, or has little loss, is the plasmon at 7.25 eV. By axis, the lowest plasmons are: none under 8 eV (a zero at 1.15 eV is too damped) along a, 7.25 eV (a zero at 1.00 eV is too damped) along b and 7.19 eV (a zero at 0.92 eV is too damped) along c.", "Up to 8 eV, the mean ε₂ of the transitions between bands has a local peak of 5.2 at 5.4 eV. For light polarised along b, the ε₂ of the transitions between bands is already over 1 at 0.3 eV, the lowest energy that is looked at, so no onset is given. A clear window, in which it stays under 1 just above the plasmon, is looked for only where the plasmon lies under 5 eV.", "At 633 nm, by axis, ε is 0.69 + 7.1i along a, −6.2 + 10i along b and −3.8 + 16i along c. Depending on the polarisation, it reflects 34% along a, 58% along b and 55% along c, a contrast of 24 points.", "Between 0.5 and 5 eV, a small sphere of it in water absorbs with its most prominent peak at 3.60 eV, where its cross-section for each volume is 53 μm² per μm³ and ε is −1.0 + 4.1i for the polarisation that absorbs most. By 5 eV that cross-section has risen further, to 70. The sphere's plasmon needs ε₁ near −3.5 and a small ε₂.", "From 2.89 eV to 5.71 eV, ε₁ is negative for one polarisation and positive for another, and that is the widest of several such stretches. But to count as hyperbolic it has to be larger in size than ε₂ in both, and no such range is 0.05 eV wide. Within that stretch it comes nearest at 3.15 eV, where ε is 1.4 + 3.7i along a, −0.58 + 7.0i along b and −1.8 + 4.9i along c."]}, "run_times": {"this_property": ["r²SCAN single point with independent-particle optics (7 atoms, 320 k-points, 160-point k-mesh for the optics, 128 bands, k·p interpolation between the k-points): 1.7 min on 4 vCPUs (AMD EPYC)."]}}